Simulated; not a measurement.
{"formula": "Na(N2H4)2(BH4)", "space_group": "Cc", "property": "orbital make-up of the electronic states", "method": {"name": "r²SCAN, with Löwdin's projections of the states", "program": "our DFT code", "known_error": "In our tests on 61 crystals, our DFT code and VASP agreed within 0.05 eV on a centre and 1 point on a share nine times in ten, but another choice of orbitals often changes a share by 10 to 60% of itself, and typically moves a centre by 0.1 eV, or by 0.3 for an early metal's d and 0.7 for a metal's p."}, "notes": ["Our DFT code projects the states on free atoms' orbitals, made orthogonal by Löwdin's method, and our own script averages over energy, so counts and shares are approximate.", "A shell's centre is the mean energy of the middle 80% of its filled states, over all its element's atoms, and its marks are the means around their 10% and 90% points. Its count includes its share of the bonds, so a formally empty shell has one too.", "What a shell has below the lowest energy that is counted, as in the 2s bands of N, O and F, is left out, so its count can be short.", "Energies are from the valence-band top, and states are counted down to −12 eV. A shell may have gaps between its marks, so its centre is a mean and needn't be a level. Weight in a distant band can pull a mark far out, and the centre too.", "The shares of the highest filled and the lowest empty state are means over any states that are degenerate with them. Those within 0.3 eV can differ, since a flatter band nearby can outweigh that state.", "The remaining notes are on the crystal's structure and ground state.", "The gap in r²SCAN is typically 20 to 30% too narrow, by our tests."], "caution": "Some of these results are doubtful; see the notes after them.", "values": {"filled_shells": {"B 2p": {"electrons_per_atom": 2.8, "centre_eV": -1.33, "lower_mark_eV": -1.9, "upper_mark_eV": -0.8}, "N 2p": {"electrons_per_atom": 3.9, "centre_eV": -3.84, "lower_mark_eV": -7.0, "upper_mark_eV": -0.2}, "H 1s": {"electrons_per_atom": 0.6, "centre_eV": -4.0, "lower_mark_eV": -7.2, "upper_mark_eV": -0.9}}, "shares_within_0.3_eV_of_the_valence_band_top_percent": {"N 2p": 82, "H 1s": 8, "B 2p": 2, "the rest": 9}, "shares_within_0.3_eV_of_the_conduction_band_bottom_percent": {"H 1s": 38, "N 2p": 11, "B 2p": 3, "the rest": 48}, "shares_of_the_highest_filled_state_percent": {"N 2p": 76, "H 1s": 11, "B 2p": 5, "the rest": 8}, "shares_of_the_lowest_empty_state_percent": {"H 1s": 31, "N 2p": 9, "B 2p": 1, "the rest": 60}}, "structure": {"cell": {"a": 6.333, "b": 11.392, "c": 8.457, "beta": 101.6}, "sites": [["Na", "4a", 0, 0.077, 0.0011], ["B", "4a", 0.2232, 0.2515, 0.2496], ["N", "4a", 0.1973, 0.0924, 0.6558], ["N", "4a", 0.2127, 0.434, 0.668], ["N", "4a", 0.2918, 0.4086, 0.837], ["N", "4a", 0.2856, 0.0778, 0.8261], ["H", "4a", 0.0664, 0.2671, 0.14], ["H", "4a", 0.0751, 0.3874, 0.628], ["H", "4a", 0.0739, 0.1505, 0.6486], ["H", "4a", 0.1716, 0.373, 0.8855], ["H", "4a", 0.1712, 0.4797, 0.1619], ["H", "4a", 0.1683, 0.2473, 0.3803], ["H", "4a", 0.3085, 0.1323, 0.6023], ["H", "4a", 0.3119, 0.1597, 0.2255], ["H", "4a", 0.3362, 0.007, 0.3398], ["H", "4a", 0.3474, 0.3331, 0.2513], ["H", "4a", 0.405, 0.3448, 0.8411], ["H", "4a", 0.4192, 0.1293, 0.8564]], "relaxed_in": "r²SCAN", "starting_structure": "a calculated one from the Materials Cloud three-dimensional crystals database, as copied in the data set Massive Atomic Diversity"}, "ground_state": {"method": "r²SCAN", "program": "our DFT code", "energy_above_hull_meV_per_atom": 227, "magnetic_order": "none"}, "notes_on_the_results": {"notes": ["The rest of the states lies in shells that aren't named, such as most elements' outer s, or in no orbital, as between the atoms. At the conduction-band bottom it is so large that the named shells are a poor description. Most metals' empty p shells aren't projected on, so their neighbours' counts and shares take in part of that weight."]}, "run_times": {"this_property": ["Our DFT code, r²SCAN single point with density of states (36 atoms, 75 k-points, 700-point k-mesh for the density of states): 45 s on 16 vCPUs (AMD EPYC)."]}}